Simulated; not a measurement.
{"formula": "Ba2ScUO6", "space_group": "Fm-3m", "property": "effective masses", "method": {"name": "r²SCAN+U without spin–orbit coupling or phonons, as the bare bands' conductivity masses, averaged over each edge's carriers at 300 K", "program": "The DFT code and BoltzTraP2 26.3.1"}, "notes": ["The distance to the next band is the least at one k-point, among the states within 0.1 eV of the edge.", "The masses are averaged over magnetic domains.", "The moments are held in their order, which a real crystal may have lost at 300 K. Another order, even of nearly the same energy, can halve or double a heavy mass.", "Values are capped at 50 mₑ. A heavier mass is only rough, and the interpolation's noise can make it far too light.", "These masses can depend strongly on the U, and with the same U two codes differed by a quarter in one of our tests. Real carriers in such a crystal may hop as small polarons, which are left out.", "In reality an actinide's 5f bands are much changed by spin–orbit coupling and by correlation, which are left out, so the figures for any edge that is made of them are only a rough guide.", "The remaining notes are on the crystal's structure and ground state.", "The ground state's moments on uranium are the spins alone, without the orbital moments that spin–orbit coupling brings. The real moments on uranium, and their order, may be quite different, or they may vanish.", "In our tests on UO₂, CeO₂ and CeF₃, the gap in r²SCAN+U was about 1 to 3 eV too narrow (against the measured gaps in Chen and Kaltsoyannis, J. Phys. Chem. C 126, 11426, 2022; Lukens et al., Chemical Science, 2023; and Itoh et al., Journal of Luminescence, 2009).", "With spin–orbit coupling a gap in r²SCAN+U is usually too narrow, so it needn't be nearer the real one than the gap without.", "r²SCAN+U can choose the wrong magnetic order, or give one to a crystal that really has none."], "caution": "Some of these results are doubtful; see the notes after them.", "values": {"electron_mass_mₑ": 3.1, "electron_density_of_states_mass_mₑ": 10, "effective_density_of_conduction_states_at_300_K_per_cm3": 8.5e+20, "distance_to_the_next_conduction_band_of_its_spin_eV": 0.0, "hole_mass_mₑ": "over 50", "hole_density_of_states_mass_mₑ": 35, "effective_density_of_valence_states_at_300_K_per_cm3": 5.3e+21, "distance_to_the_next_valence_band_of_its_spin_eV": 1.26}, "structure": {"cell": {"a": 8.514}, "sites": [["Ba", "8c", 0.25, 0.25, 0.25], ["Sc", "4a", 0, 0, 0], ["U", "4b", 0.5, 0.5, 0.5], ["O", "24e", 0.2478, 0, 0]], "relaxed_in": "r²SCAN+U (U = 1 eV on uranium)", "starting_structure": "a calculated one from the Materials Project"}, "ground_state": {"method": "r²SCAN+U", "program": "dft", "energy_above_hull_meV_per_atom": 0, "magnetic_order": "antiferromagnetic", "kind_of_order_is_decided_in_this_method": false}, "notes_on_the_results": {"notes": ["Two bands of one spin meet at the conduction bottom, to within 5 meV.", "Holes: 1100 mₑ in all directions. Their density-of-states mass, with all bands and valleys, is 35.5 mₑ. At the edge's own wavevector, the next band of its spin lies 1.28 eV lower. Among the states within 0.1 eV of the edge, that vertical distance falls to about 1.26 eV.", "The magnetic cell is twice as large as the crystal's primitive cell. That folds the bands, so the next band can be the same one, brought from another wavevector.", "The remaining notes are on the crystal's structure and ground state.", "One compound that might be among its lowest competing phases, Ba₁₇U₁₁O₄₂ (from the Materials Project, space group P-1, with 70 atoms in its primitive cell), went uncalculated, so the energy above the hull may be too low.", "The magnetic order is undecided, since the lowest states are too close to rank with confidence.", "The gap depends on the order: in r²SCAN+U and on the same k-points, another state, with a net moment of 1.0 μB per formula unit, has a gap that is 0.05 eV narrower."], "on_the_method": {"known_error": "We have no test on magnets or on bands as narrow as its electrons' and holes', whose masses depend strongly on the functional and the U, and whose real carriers often hop as small polarons."}}, "run_times": {"this_property": ["r²SCAN+U single point with band energies, 6 runs (20 atoms, 108 k-points, spin-polarised): from 17 s (bands at 1 k-point) to 72 s (bands at 320 k-points) on 16 vCPUs, summing to 4.9 min.", "BoltzTraP2, band interpolation and Boltzmann transport (20 atoms, 20 bands, 314 irreducible k-points): 7 s on 4 vCPUs (AMD EPYC).", "Together these used 79 vCPU-minutes."]}}